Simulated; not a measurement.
{"formula": "YMg3Ni7Rh", "space_group": "R3m", "property": "magnetic ground state among collinear orders", "method": {"name": "r²SCAN", "program": "dft", "known_error": "On metals of V to Ni other than oxides and halides in our tests, it told rightly whether a magnet has a net moment or is an antiferromagnet in 82 of 96, made strong magnets' net moments 14% too large on average, and gave moments to 13 of 22 that have no magnetic order. Its competing phases and elements may have used any of our builds. Put on one zero, their energies agreed within 0.13 meV per atom in nine of ten, but about one magnetic run in fifty ended in another state."}, "notes": ["The moments are spins alone, and a site's is that within a sphere whose radius is about 0.4 of its atom's shortest bond.", "A label such as Ni1 counts that element's sites, in the structure's order.", "Moments that are too large can reverse the polarisation's sign, as they do in iron.", "In our tests r²SCAN made most magnetic metals' net moments too large, a few by over half. A weak moment can be several times too large, and even a large one may not be real."], "caution": "Some of these results are doubtful; see the notes after them.", "values": {"magnetic_order": "ferromagnetic", "kind_of_order_is_decided_in_this_method": false, "net_moment_μB_per_formula_unit": 2.3, "magnetisation_T": 0.16, "site_moments_μB": {"Ni1": 0.3, "Ni2": 0.35, "Ni3": 0.35, "Rh": 0.18}, "spin_polarisation_at_fermi_level_percent": -27, "list_of_orders": [{"order": "parallel spins", "energy_meV_per_magnetic_atom": 0}, {"order": "no moments", "energy_meV_per_magnetic_atom": 1.5}]}, "structure": {"cell": {"a": 4.829, "c": 24.504}, "sites": [["Y", "3a", 0, 0, 0], ["Mg", "3a", 0, 0, 0.1268], ["Mg", "3a", 0, 0, 0.4957], ["Mg", "3a", 0, 0, 0.6137], ["Ni", "3a", 0, 0, 0.8108], ["Ni", "9b", 0.1674, 0.8326, 0.3983], ["Ni", "9b", 0.1667, 0.8333, 0.8902], ["Rh", "3a", 0, 0, 0.3097]], "relaxed_in": "r²SCAN", "starting_structure": "a calculated one, made by putting other elements into a structure from the Materials Project or the Crystallography Open Database and relaxing it with the learned potential PET-OMat"}, "ground_state": {"method": "r²SCAN", "program": "dft", "energy_above_hull_meV_per_atom": 27}, "notes_on_the_results": {"notes": ["By their coarse meshes of k-points, the list's energies can be several meV off.", "The polarisation is averaged over about 0.1 eV, and is negative since it favours the minority spin.", "The magnetic order is undecided, since the lowest states are too close to rank with confidence. One of them has no moments, and the values are for another. DFT often gives a metal weak moments that the real one lacks, so this one's may not be real.", "This is the lowest state found from ten collinear starts. The list's distances and energies, per Ni or Rh atom, are from rougher runs with fewer k-points, on the structure relaxed from parallel spins. With the full k-points, and relaxed only where that promised a gain, the best other state lies 2.0 meV per Ni or Rh atom higher."]}}